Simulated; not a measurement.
{"material": "amorphous In₈₃Si₁₀W₇ oxide", "nominal_atomic_percent": {"In": 31.26, "O": 62.34, "Si": 3.77, "W": 2.64}, "how_its_cells_were_made": "The learned potential PET-MAD-S 1.6 cooled 6 melts of about 101 atoms (starting temperature 3200 to 3700 K) at 70 to 81 K/ps, with its pressure corrected to DFT's, to 45% of their starting temperature, and then to 300 K in a few ps. VASP, in r²SCAN+rVV10 without spin, then relaxed each glass's atoms and volume at 0 K. Springs kept the hot anions from pairing. So fast a quench leaves more disorder than a real glass has, and the composition may really crystallise or unmix.", "cell": "Number 5 of 6. One cell's values scatter about the glass's.", "atoms_in_the_cell": {"In": 32, "O": 62, "Si": 4, "W": 2}, "structure": {"method": "A learned potential's quench, last relaxed in r²SCAN+rVV10 by our DFT code.", "cubic_cell_side_angstrom": 11.027, "positions_angstrom": {"In": [[8.94, 7.99, 1.98], [0.71, 8.59, 5.15], [0.22, 7.8, 10.57], [8.78, 2.76, 4.8], [9.18, 6.34, 5.09], [6.02, 1.29, 2.99], [7.25, 8.03, 10.36], [6.37, 6.27, 7.56], [0.74, 0.95, 10.55], [6.03, 4.43, 4.83], [1.56, 10.06, 8.02], [9.52, 1.18, 2.04], [3.99, 6.45, 10.39], [3.79, 7.54, 5.74], [1.11, 6.79, 7.77], [2.78, 8.31, 2.44], [6.21, 9.94, 7.72], [2.88, 0.86, 2.24], [0.39, 1.01, 5.4], [1.17, 4.62, 10.5], [8.72, 10.05, 4.87], [7.6, 0.83, 10.58], [3.91, 1.09, 7.02], [6.82, 2.63, 8.07], [1.28, 5.45, 4.76], [5.72, 7.01, 2.18], [10.1, 2.4, 8.39], [7.43, 4.72, 0.1], [4.39, 2.48, 10.57], [9.39, 10.08, 8.3], [3.79, 4.47, 1.99], [3.83, 4.3, 7.38]], "O": [[5.99, 4.16, 6.97], [6.15, 8.05, 8.53], [3.33, 4.34, 10.98], [4.57, 5.81, 8.56], [1.3, 9.83, 3.57], [9.82, 9.95, 2.32], [0.03, 5.97, 0.66], [6.71, 2.46, 4.49], [8.6, 5.86, 1.83], [2.75, 4.27, 3.72], [8.5, 6.4, 7.13], [9.29, 8.24, 10.98], [4.72, 8.45, 3.54], [4.91, 9.46, 5.88], [9.23, 3.82, 0.43], [5.24, 0.34, 10.64], [8.32, 1.31, 8.64], [2.04, 0.47, 6.56], [7.46, 1.15, 1.59], [5.59, 5.06, 2.89], [1.91, 6.59, 9.76], [0.71, 2.87, 9.55], [4.4, 8.59, 10.52], [6.96, 8.44, 1.44], [11.02, 8.57, 8.57], [4.42, 0.11, 3.75], [9.21, 8.13, 4.11], [0.8, 0.41, 1.66], [5.49, 6.4, 5.62], [8.66, 3.94, 8.19], [10.63, 5.6, 8.72], [0.03, 6.74, 5.92], [6.46, 2.96, 10.23], [3.8, 10.47, 8.58], [10.99, 0.37, 8.6], [1.97, 1.66, 3.94], [3.39, 10.03, 1.38], [9.55, 0.83, 4.13], [3.63, 6.64, 1.53], [8.0, 6.03, 9.54], [2.59, 5.75, 6.54], [1.85, 9.97, 10.15], [9.98, 2.17, 6.36], [6.78, 10.29, 4.03], [3.92, 2.6, 8.51], [2.82, 1.14, 11.01], [7.61, 10.0, 9.56], [2.24, 7.31, 4.22], [0.89, 8.6, 1.4], [9.73, 0.96, 0.02], [4.42, 2.37, 1.9], [9.64, 3.14, 2.9], [5.96, 6.18, 0.19], [1.21, 3.46, 5.59], [2.16, 8.45, 6.79], [0.75, 3.73, 1.44], [10.62, 5.53, 3.49], [10.65, 10.11, 6.0], [3.83, 2.84, 5.63], [8.06, 9.67, 6.77], [8.09, 4.7, 4.91], [5.92, 0.9, 7.23]], "Si": [[0.4, 9.94, 2.2], [2.48, 2.98, 4.72], [5.25, 9.83, 4.31], [9.05, 5.51, 8.39]], "W": [[3.76, 10.26, 10.49], [10.21, 4.63, 1.83]]}}, "density": {"method": "The volume that VASP's r²SCAN+rVV10 gave after the learned potential's quench.", "known_error": "It was 4% from the measured density (root mean square) in 45 oxide glasses and dense films.", "g_per_cm3": 6.37}, "thermal_conductivity": {"method": "Calculated by the harmonic theory of Allen and Feldman, in r²SCAN+rVV10 without spin, by our plane-wave PAW DFT code. That relaxed the cell's atoms again at its volume, to 0.003 eV/Å, and found its force constants by perturbation theory, at 500 eV and Γ. They were interpolated to 4×4×4 wavevectors, with the long-ranged forces of the Born charges. A mode's diffusivity sums its couplings to the others by the heat flux, and we gave that sum's delta function a Gaussian's standard deviation of 1 meV, which is four spacings of the lower half of the modes. The modes have Bose–Einstein statistics, and the structure is frozen at every temperature. Anharmonicity, the long free paths of sound waves, any electrons' heat and a film's interfaces are left out.", "known_error": "It usually reads low, and it failed its check on films. For about 55 bulk oxide glasses at room temperature, it gave a median 0.8 of the measured value, and 0.65 to 1.1 for eight in ten. About a quarter of those were measured as diffusivities, which we multiplied by our own heat capacities. For 19 oxide and nitride films the median was 0.8 too, but that range was 0.5 to 1.6, and it predicted the changes between one laboratory's films no better than assuming none. In–Zn and In–Ga–Zn oxides read 0.45 to 0.75, and no oxide of Hf or Zr could be checked. Other temperatures are nearly unchecked, and the cold values can be much lower still, as Si₃N₄'s was at 100 K.", "cautions": ["Some of these results are doubtful; see the notes after them."], "at_300_k_w_per_m_k": 0.681, "along_x_y_and_z_at_300_k_w_per_m_k": [0.627, 0.699, 0.718], "by_temperature_w_per_m_k": {"100 K": 0.396, "150 K": 0.51, "200 K": 0.589, "250 K": 0.643, "300 K": 0.681, "400 K": 0.728, "500 K": 0.753, "600 K": 0.768}, "notes_on_the_results": {"cautions": ["In this cell, the Bragg reflections are near or over our limit for a glass, so there may be some crystalline order."]}}, "dielectric_response": {"method": "Perturbation theory in r²SCAN+rVV10 by our DFT code, on a shifted 2×2×2 mesh, with the ions' part from the harmonic modes at Γ. One soft mode can dominate that part in a cell.", "known_error": "These weren't themselves checked against measurements. In 356 oxide cells both constants were a median 2% above those of a method in VASP, whose static constant erred by about 25% against measured oxides. That one was 1.6 to 1.8 times too high for five of nine films with much La or Zr, and only 0.4 to 0.6 of the four highest measured constants, those of Nb₂O₅, SrTa₂O₆, LaLuO₃ and a bismuth borate.", "electronic_dielectric_constant": 4.12, "static_dielectric_constant": 19.3, "mean_born_charges_e": {"In": 3.28, "O": -2.1, "Si": 3.12, "W": 6.46}}, "run_times": ["r²SCAN+rVV10 relaxation, perturbation theory with a field and Allen–Feldman sums in our DFT code (100 atoms): 652 s on 16 vCPUs (AMD EPYC)."]}